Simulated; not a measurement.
{"formula": "NbPtGe", "space_group": "P-62m", "property": "Bader charges", "method": {"name": "r²SCAN, with Bader's analysis of the density", "program": "our DFT code", "known_error": "In our tests on over 100 crystals, our DFT code's and VASP's mean charges of an element differed by 0.01 e in the median, and by about 0.3 e at most, in perchlorates, where our DFT code's match a calculation with all the electrons."}, "notes": ["Sites are numbered by element in the order of the structure's list, and are given only where an element's atoms differ by 0.05 e or more.", "A Bader charge is not an oxidation state: in a salt it's usually smaller, and in an alloy it also counts how the atoms share the space.", "Our own script averages the atoms' charges, and gives any maximum of the density on a bond between two like atoms of a non-metal or metalloid to those atoms.", "Electrons between the atoms, as in an electride, count as an atom's unless the density has a maximum there.", "The values leave out spin–orbit coupling.", "The remaining notes are on the crystal's structure and ground state.", "r²SCAN can give a metal moments that are too large, or that the real one lacks, and can choose the wrong order."], "caution": "The crystal's structure or ground state is in some doubt; see the notes after the results.", "values": {"mean_charges_e": {"Nb": 1.25, "Pt": -1.09, "Ge": -0.16}, "charges_of_unlike_sites_e": {"Ge1": 0.1, "Ge2": -0.29}, "mean_basin_volumes_Å3": {"Nb": 14.4, "Pt": 19.5, "Ge": 14.4}}, "structure": {"cell": {"a": 6.532, "c": 3.925}, "sites": [["Nb", "3f", 0.4112, 0, 0], ["Pt", "3g", 0.7404, 0, 0.5], ["Ge", "1a", 0, 0, 0], ["Ge", "2d", "1/3", "2/3", 0.5]], "relaxed_in": "r²SCAN", "starting_structure": "a calculated one from the Open Quantum Materials Database"}, "ground_state": {"method": "r²SCAN", "program": "our DFT code", "energy_above_hull_meV_per_atom": 41, "magnetic_order": "antiferromagnetic"}, "repeats": [{"of": "Bader's analysis", "report": ["The program critic2 divided VASP's r²SCAN density of our DFT code's structure among the atoms by Bader's method.", "Bader charges, in e, as each element's mean: Nb +1.23, Pt −1.09 and Ge −0.14.", "Where an element's atoms differ, their charges by site are: Ge1 +0.12 and Ge2 −0.27."]}], "notes_on_the_results": {"notes": ["The remaining notes are on the crystal's structure and ground state.", "The crystal lies 41 meV per atom above another structure of this formula, one from the Materials Project in space group Pnma.", "In its magnetic order, a distortion shifts atoms by up to 0.01 Å, which is averaged out in the structure that is given."]}, "run_times": {"this_property": ["Our DFT code, r²SCAN single point with Bader charges, 2 runs (18 atoms, 512 k-points, spin-polarised): 92 s to 5.8 min each on 16 vCPUs."]}}